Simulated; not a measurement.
{"about": "The threshold displacement energy is the least kinetic energy that one atom of a crystal has to be given for a defect to be left behind. It decides which ions and electrons damage the crystal in plasma etching, ion implantation and electron microscopy, and it depends strongly on the direction of the kick.", "case": "S, bonded to 3 Mo, in MoS2 (2H structure), kicked in one direction (about 3° off [0 0 0 1], 47° from pointing at a bonded neighbour)", "series": ["Displacing S, bonded to 3 Mo, in MoS2 (2H structure), as the kick's direction (indexed in hexagonal axes) changes", "Displacing an atom X, bonded to 3 A, in crystals AX2 of the 2H structure, with the kick's direction fixed (about 3° off [0 0 0 1], 47° from pointing at a bonded neighbour), as the crystal changes"], "method": "Born–Oppenheimer molecular dynamics in r²SCAN, in VASP (plane waves to 300 eV, the PAW files Mo_pv, S, the Γ point alone, no spin, and Gaussian smearing of 0.1 eV), in a cell of 150 atoms at the lattice constants of r²SCAN+rVV10. One atom of the relaxed crystal is given the kick, and our own velocity Verlet integrator moves the atoms on VASP's forces. Friction on the half of the atoms that lie farthest from the kick stands in for the rest of the crystal. A trajectory ends once every atom is back on a site of its own element, though not necessarily its first one, or once the damage has stopped changing. What is left is then relaxed, and counts as damage if an atom is still out of place and the cell lies over 0.5 eV above the perfect one. The kick is raised in strides of 20%, or more while no atom gets far, and the first stride that leaves damage is halved. Where an atom first went over 1.8 bonds and came back, at under two thirds of the threshold, the kicks 9.5% on either side are tried too. This is the bulk crystal, in which the next layer stops an atom that would leave a monolayer.", "limits": "The nuclei are classical and start at rest, with no thermal or zero-point motion, which would blur the threshold. The electrons stay in their lowest state without spin, so excited states and doping play no part. The cell as a whole is neutral, though a vacancy and an interstitial in it can take opposite charges. Damage counts as lasting if it's still there at the end, however small the barrier to its healing, so much of it may not survive at room temperature. A stronger kick doesn't always leave more damage, and a narrow window of damage can be missed between the kicks that were tried, or below them.", "tests_of_the_method": "The cell's size, the friction and the rules for ending a trajectory were tested without DFT, on 180 thresholds in eight classical models of Si, diamond, SiC, GaN, CdTe, quartz and MgO, against longer runs in cells of about 4,000 atoms with no friction, and with the damage relaxed in both. Of the thresholds for any damage, 60% were the same and 86% within 20%, but 8% differed by over a factor of 1.5, and those for a vacancy and an interstitial did about as well. In the same models a search in steps of 9.5% found a lower window of damage in a tenth of the cases, a median 30% lower. The PAW files' errors at short range are from two free atoms' energy in r²SCAN, in VASP at 400 eV, less that with all electrons, in PySCF. Of 24 relaxed vacancy–interstitial pairs that were drawn at random (in Al2O3, AlN, GaAs, Ge, MgO, Si3N4, SiC, SiGe, SiO2), and run for 0.5 ps at about 250 K, 24 lasted. ", "lab_check": "In crystals of this sort these thresholds haven't been checked against measurements. In oxides, the same method's least thresholds for O came out 60% and 72% under two measured ones.", "crystal_in_r²SCAN": {"name": "MoS2 (2H structure)", "axes_in_which_directions_are_indexed_Å": {"a": [3.173, 0.0, 0.0], "b": [-1.587, 2.748, 0.0], "c": [0.0, 0.0, 12.435]}, "volume_per_atom_Å³": 18.07, "masses_Da": {"Mo": 95.95, "S": 32.06}, "shortest_distance_between_the_supercell's_images_Å": 15.0, "the_struck_atom's_bonds_Å": {"Mo": [2.4, 2.4, 2.4]}, "note": "The cell, and so its axes and volume, are r²SCAN+rVV10's.", "the_struck_atom's_Bader_charge": -0.61, "mean_Bader_charges": {"Mo": 1.22, "S": -0.61}}, "direction": {"name": "about 3° off [0 0 0 1], 47° from pointing at a bonded neighbour", "unit_vector": [0.036, -0.038, 0.999], "atoms_near_its_line": [{"element": "Mo", "ahead_Å": 1.48, "aside_Å": 1.89}, {"element": "Mo", "ahead_Å": 1.53, "aside_Å": 1.85}, {"element": "Mo", "ahead_Å": 1.64, "aside_Å": 1.75}, {"element": "S", "ahead_Å": 3.1, "aside_Å": 0.16}]}, "threshold_displacement_energy_in_r²SCAN": {"for_any_lasting_damage": {"eV": 31.1, "between_eV": [29.7, 32.6]}, "for_a_vacancy_and_an_interstitial": {"eV": 31.1, "between_eV": [29.7, 32.6]}, "about": "Each is the middle of the two kicks that it lies between. The second needs an empty site: one that is left over when as many sites as possible are each given an atom of their own, within 0.8 of their shortest bond, or 0.65 for an atom of another element that has a nearer site. The second is usually sought up to three times the first, or 153 eV. The first also counts switched bonds and swapped atoms, if they cost over 0.5 eV. Either counts damage among any of the crystal's elements, and not only the struck one."}, "kicks_tried_in_r²SCAN": [{"kick_eV": 6.91, "outcome": "no damage: the crystal healed", "farthest_move_of_the_struck_atom_Å": 0.85, "most_kinetic_energy_of_another_atom_eV": 0.9, "fs": 31, "steps": 12, "drift_in_energy_as_percent_of_the_kick": -0.6}, {"kick_eV": 11.9, "outcome": "no damage: the crystal healed", "farthest_move_of_the_struck_atom_Å": 1.17, "most_kinetic_energy_of_another_atom_eV": 1.5, "fs": 77, "steps": 27, "drift_in_energy_as_percent_of_the_kick": -0.4}, {"kick_eV": 17.2, "outcome": "no damage: the crystal healed", "farthest_move_of_the_struck_atom_Å": 1.87, "most_kinetic_energy_of_another_atom_eV": 2.3, "fs": 178, "steps": 57, "drift_in_energy_as_percent_of_the_kick": -0.1}, {"kick_eV": 20.6, "outcome": "no damage: the crystal healed", "farthest_move_of_the_struck_atom_Å": 2.04, "most_kinetic_energy_of_another_atom_eV": 4.9, "fs": 305, "steps": 89, "drift_in_energy_as_percent_of_the_kick": -0.6}, {"kick_eV": 24.8, "outcome": "no damage: the crystal healed", "farthest_move_of_the_struck_atom_Å": 2.59, "most_kinetic_energy_of_another_atom_eV": 8.7, "fs": 228, "steps": 90, "drift_in_energy_as_percent_of_the_kick": -0.7}, {"kick_eV": 29.7, "outcome": "no damage: the crystal healed", "farthest_move_of_the_struck_atom_Å": 2.99, "most_kinetic_energy_of_another_atom_eV": 14.0, "fs": 300, "steps": 108, "drift_in_energy_as_percent_of_the_kick": -0.7}, {"kick_eV": 32.6, "outcome": "damage (empty sites: 1 S; atoms between sites or sharing one: 2 S)", "farthest_move_of_the_struck_atom_Å": 3.98, "most_kinetic_energy_of_another_atom_eV": 17.2, "stored_energy_eV": 6.79, "fs": 955, "steps": 243, "drift_in_energy_as_percent_of_the_kick": -1.3}, {"kick_eV": 35.7, "outcome": "damage (empty sites: 1 S; atoms between sites or sharing one: 2 S)", "farthest_move_of_the_struck_atom_Å": 4.32, "most_kinetic_energy_of_another_atom_eV": 20.6, "stored_energy_eV": 5.98, "fs": 1265, "steps": 314, "drift_in_energy_as_percent_of_the_kick": -1.3}], "course_of_the_weakest_damaging_kick_in_r²SCAN": {"kick_eV": 32.6, "columns": ["fs", "the struck atom's distance from its site, Å", "its kinetic energy, eV", "the cell's potential energy, eV"], "rows": [[4.06, 0.56, 29.57, 3.01], [5.77, 0.78, 26.56, 5.96], [8.54, 1.11, 21.06, 11.16], [11.67, 1.44, 15.78, 15.29], [18.96, 1.93, 1.91, 15.6], [26.11, 2.09, 0.79, 8.82], [38.99, 2.44, 1.38, 13.91], [60.19, 2.97, 0.55, 19.17], [87.48, 3.13, 0.05, 22.42], [133.55, 2.43, 0.6, 22.23], [198.4, 3.95, 0.18, 21.87], [295.28, 3.22, 0.09, 17.91], [444.5, 2.13, 0.11, 17.11], [663.16, 2.83, 0.4, 14.85]], "highest_potential_energy": {"eV": 24.38, "as_percent_of_the_kick": 75, "fs": 52.3, "the_struck_atom's_distance_from_its_site_Å": 2.8}, "most_kinetic_energy_of_another_atom": {"element": "S", "eV": 17.19, "fs": 25.0}, "closest_approaches_Å": {"Mo–Mo": 2.53, "Mo–S": 1.72, "S–S": 1.48}, "error_of_the_PAW_files_for_two_free_atoms_that_close_as_percent_of_the_kick": {"Mo–S": 0.0, "S–S": -1.2}}, "what_it_leaves_in_r²SCAN": {"kick_eV": 32.6, "the_struck_atom_ends": "on another site of its own element, 3.0 Å from its start", "empty_sites": [{"element": "S", "from_the_struck_atom's_site_Å": 0.0}], "atoms_out_of_place": 2, "those_atoms": [{"atom": "another S (number 5)", "moved_Å": 2.52, "nearest_site": "S", "from_that_site_Å": 1.19, "from_the_nearest_empty_site_or_its_periodic_image_Å": 5.53, "shares_that_site_with_number": 34, "neighbours_Å": [["S", 1.95], ["Mo", 2.47]]}, {"atom": "another S (number 34)", "moved_Å": 1.0, "nearest_site": "S", "from_that_site_Å": 1.0, "from_the_nearest_empty_site_or_its_periodic_image_Å": 6.6, "shares_that_site_with_number": 5, "neighbours_Å": [["S", 1.95], ["Mo", 2.42], ["Mo", 2.42]]}], "atoms_that_took_a_like_atom's_site": 1, "stored_energy_eV": 6.79, "stored_as_percent_of_the_kick": 21}, "energies_by_method": {"about": "Single points in VASP, without spin, on the r²SCAN structures from the kick of 32.6 eV, each less the perfect cell's energy in the same method. They show how far the methods agree on the energies behind the threshold, and aren't thresholds themselves.", "potential_energy_of_its_highest_frame": {"r²SCAN": {"eV": 24.38}, "PBEsol": {"eV": 23.04, "percent_over_r²SCAN": -5.5}, "RPBE": {"eV": 23.68, "percent_over_r²SCAN": -2.9}, "HSE06": {"eV": 24.8, "percent_over_r²SCAN": 1.7}, "with_other_settings": {"r²SCAN on four k-points": {"eV": 24.45, "percent_over_r²SCAN": 0.3}, "r²SCAN at 500 eV, with the PAW files Mo_sv_GW, S_h": {"eV": 24.35, "percent_over_r²SCAN": -0.1}}, "the_methods_agree_on_its_sign": true}, "energy_stored_in_the_relaxed_damage": {"r²SCAN": {"eV": 6.79}, "PBEsol": {"eV": 6.21, "percent_over_r²SCAN": -8.5}, "RPBE": {"eV": 6.48, "percent_over_r²SCAN": -4.5}, "HSE06": {"eV": 6.73, "percent_over_r²SCAN": -0.9}, "with_other_settings": {"r²SCAN on four k-points": {"eV": 6.76, "percent_over_r²SCAN": -0.3}, "r²SCAN at 500 eV, with the PAW files Mo_sv_GW, S_h": {"eV": 6.78, "percent_over_r²SCAN": 0.0}}, "the_methods_agree_on_its_sign": true}, "spin": "In r²SCAN, a start from parallel moments on the atoms around the damage finds no lower state with spin."}, "projectiles_from_r²SCAN's_threshold_for_any_damage": {"about": "The least energy with which each could hand a free atom of this element 31.1 eV, in one head-on collision. These aren't a real ion's thresholds: it loses energy on its way in and pushes on several atoms at once, but in a compound can hand on more by way of another element's atom.", "ions_eV": {"H": 263.0, "He": 78.8, "B": 41.2, "F": 33.3, "Ar": 31.5, "As": 37.0, "Xe": 49.3}, "electron_keV": 341.0}, "structures": {"about": "Lengths are in Å, positions are Cartesian, and atoms are counted from 0.", "primitive_cell": {"symbols": ["Mo", "Mo", "S", "S", "S", "S"], "cell": [[3.1732, 0.0, 0.0], [-1.5866, 2.7481, 0.0], [0.0, 0.0, 12.4355]], "positions": [[0.0, 1.832, 3.1089], [1.5866, 0.916, 9.3266], [0.0, 1.832, 7.7709], [1.5866, 0.916, 4.6646], [1.5866, 0.916, 1.5531], [0.0, 1.832, 10.8823]]}, "struck_atom_of_the_primitive_cell": 2, "supercell_in_primitive_vectors": [[3, 2, -1], [2, 3, 1], [5, 0, 0]], "struck_atom_of_the_supercell": {"number": 2, "starts_at": [0.0, 1.832, 7.773]}, "supercell_after_the_kick_of_32.6_eV": {"symbols": ["Mo", "Mo", "S", "S", "S", "S", "Mo", "Mo", "S", "S", "S", "S", "Mo", "Mo", "S", "S", "S", "S", "Mo", "Mo", "S", "S", "S", "S", "Mo", "Mo", "S", "S", "S", "S", "Mo", "Mo", "S", "S", "S", "S", "Mo", "Mo", "S", "S", "S", "S", "Mo", "Mo", "S", "S", "S", "S", "Mo", "Mo", "S", "S", "S", "S", "Mo", "Mo", "S", "S", "S", "S", "Mo", "Mo", "S", "S", "S", "S", "Mo", "Mo", "S", "S", "S", "S", "Mo", "Mo", "S", "S", "S", "S", "Mo", "Mo", "S", "S", "S", "S", "Mo", "Mo", "S", "S", "S", "S", "Mo", "Mo", "S", "S", "S", "S", "Mo", "Mo", "S", "S", "S", "S", "Mo", "Mo", "S", "S", "S", "S", "Mo", "Mo", "S", "S", "S", "S", "Mo", "Mo", "S", "S", "S", "S", "Mo", "Mo", "S", "S", "S", "S", "Mo", "Mo", "S", "S", "S", "S", "Mo", "Mo", "S", "S", "S", "S", "Mo", "Mo", "S", "S", "S", "S", "Mo", "Mo", "S", "S", "S", "S"], "cell": [[6.3464, 5.4961, -12.4355], [1.5866, 8.2442, 12.4355], [15.8659, 0.0, 0.0]], "positions": [[-0.08, 1.79, 3.18], [1.61, 0.95, 9.27], [0.1, 1.89, 10.73], [1.5, 0.88, 4.76], [1.51, 0.86, 1.64], [-0.79, 1.36, 13.23], [3.09, 1.75, 3.21], [4.78, 0.93, 9.29], [3.17, 1.86, 7.73], [4.74, 0.89, 4.73], [4.69, 0.88, 1.63], [3.18, 1.83, 10.84], [1.48, 4.52, 3.19], [3.17, 3.67, 9.29], [1.6, 4.57, 7.73], [3.09, 3.61, 4.73], [3.0, 3.48, 1.62], [1.59, 4.59, 10.84], [6.3, 1.81, 3.14], [7.96, 0.93, 9.31], [6.38, 1.86, 7.75], [7.89, 0.9, 4.69], [7.88, 0.89, 1.58], [6.36, 1.84, 10.86], [4.61, 4.45, 3.1], [6.37, 3.68, 9.31], [4.78, 4.6, 7.76], [6.28, 3.66, 4.67], [6.28, 3.64, 1.57], [4.76, 4.59, 10.86], [2.99, 7.27, 3.1], [4.78, 6.43, 9.31], [3.2, 7.35, 7.75], [4.73, 6.4, 4.48], [3.92, 5.93, 1.32], [3.18, 7.34, 10.86], [9.47, 1.81, 3.13], [11.15, 0.94, 9.3], [9.55, 1.86, 7.76], [11.04, 0.88, 4.69], [11.06, 0.89, 1.58], [9.55, 1.84, 10.86], [7.88, 4.57, 3.11], [9.55, 3.68, 9.32], [7.96, 4.6, 7.77], [9.44, 3.64, 4.69], [9.48, 3.64, 1.58], [7.95, 4.59, 10.88], [6.42, 7.37, 3.05], [7.95, 6.43, 9.33], [6.37, 7.35, 7.77], [7.88, 6.39, 4.68], [8.07, 6.41, 1.6], [6.36, 7.35, 10.87], [4.72, 10.04, 3.11], [6.37, 9.18, 9.32], [4.79, 10.1, 7.76], [6.3, 9.13, 4.68], [6.4, 9.27, 1.59], [4.78, 10.11, 10.86], [12.63, 1.8, 3.15], [14.35, 0.96, 9.3], [12.78, 1.86, 7.75], [14.2, 0.88, 4.72], [14.22, 0.88, 1.6], [12.75, 1.84, 10.85], [11.05, 4.55, 3.17], [12.75, 3.67, 9.31], [11.13, 4.59, 7.77], [12.62, 3.61, 4.72], [12.64, 3.64, 1.61], [11.14, 4.59, 10.87], [9.53, 7.32, 3.2], [11.13, 6.43, 9.32], [9.54, 7.34, 7.78], [11.07, 6.37, 4.75], [11.09, 6.4, 1.63], [9.54, 7.35, 10.88], [7.92, 10.1, 3.2], [9.54, 9.18, 9.32], [7.95, 10.1, 7.77], [9.49, 9.15, 4.76], [9.52, 9.16, 1.65], [7.95, 10.11, 10.86], [6.29, 12.8, 3.16], [7.96, 11.96, 9.3], [6.4, 12.89, 7.75], [7.87, 11.9, 4.75], [7.91, 11.91, 1.63], [6.38, 12.88, 10.85], [14.2, 4.54, 3.19], [15.9, 3.68, 9.27], [14.31, 4.57, 7.74], [15.78, 3.61, 4.75], [15.77, 3.61, 1.63], [14.34, 4.59, 10.85], [12.64, 7.3, 3.2], [14.3, 6.43, 9.3], [12.7, 7.35, 7.76], [14.2, 6.37, 4.76], [14.19, 6.38, 1.64], [12.72, 7.34, 10.87], [11.08, 10.06, 3.2], [12.71, 9.18, 9.32], [11.12, 10.09, 7.76], [12.66, 9.15, 4.75], [12.65, 9.14, 1.64], [11.13, 10.11, 10.87], [9.47, 12.8, 3.2], [11.12, 11.93, 9.3], [9.52, 12.87, 7.74], [11.08, 11.9, 4.75], [11.06, 11.89, 1.64], [9.55, 12.88, 10.85], [15.75, 7.3, 3.21], [17.47, 6.43, 9.29], [15.88, 7.35, 7.75], [17.37, 6.37, 4.73], [17.2, 6.36, 1.62], [15.89, 7.34, 10.85], [14.24, 10.06, 3.18], [15.89, 9.18, 9.31], [14.3, 10.09, 7.76], [15.83, 9.16, 4.73], [15.79, 9.13, 1.62], [14.3, 10.1, 10.87], [12.65, 12.8, 3.18], [14.3, 11.93, 9.31], [12.72, 12.84, 7.75], [14.25, 11.9, 4.72], [14.22, 11.88, 1.61], [12.71, 12.85, 10.85], [17.41, 10.05, 3.14], [19.06, 9.18, 9.31], [17.47, 10.09, 7.76], [19.0, 9.11, 4.67], [18.98, 9.12, 1.57], [17.48, 10.1, 10.86], [15.82, 12.8, 3.14], [17.48, 11.93, 9.31], [15.89, 12.84, 7.76], [17.41, 11.88, 4.69], [17.4, 11.88, 1.58], [15.89, 12.84, 10.86], [18.99, 12.8, 3.13], [20.66, 11.94, 9.3], [19.06, 12.84, 7.75], [20.56, 11.86, 4.68], [20.58, 11.89, 1.58], [19.07, 12.85, 10.85]]}}, "run_times": ["r²SCAN+rVV10 relaxation of the crystal's own cell in VASP (6 atoms): 153 s on 16 vCPUs (AMD EPYC).", "r²SCAN relaxation in VASP (150 atoms): 508 s on 32 vCPUs (AMD EPYC).", "a leg of a r²SCAN trajectory in VASP, 23 runs (150 atoms): 247 to 3,785 s each on 32 vCPUs (AMD EPYC, Intel Xeon).", "r²SCAN relaxation after a trajectory, in VASP, 2 runs (150 atoms): 545 to 658 s each on 32 vCPUs (AMD EPYC, Intel Xeon).", "single points in VASP (r²SCAN, PBEsol, RPBE), 3 runs (150 atoms): 183 to 485 s each on 32 vCPUs (AMD EPYC, Intel Xeon).", "single point in VASP (r²SCAN), 7 runs (150 atoms): 230 to 873 s each on 32 vCPUs (AMD EPYC, Intel Xeon).", "single points in VASP (r²SCAN, HSE06), 3 runs (150 atoms): 2,197 to 5,434 s each on 32 vCPUs (AMD EPYC).", "r²SCAN single point in VASP, with Bader's charges by critic2 (150 atoms): 210 s on 32 vCPUs (AMD EPYC)."]}